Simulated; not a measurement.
{"formula": "AgGaTe2", "space_group": "I-42d", "property": "sound speeds, the Debye temperature, and rough estimates of the thermal conductivity", "method": {"name": "Christoffel's equation for sound, starting from the crystal as relaxed in rVV10", "program": "VASP 6.6.1", "run_in": "rVV10", "by_quantity": ["Debye temperature, longitudinal speed of sound, transverse speed of sound: rVV10, from the elastic constants"], "in_general": "The elastic constants, from strained cells in the ground state's own method, give the speeds and the Debye temperature. Cahill's model gives the conductivity of a glass, and Slack's formula a rough one for the crystal, with no scattering calculated and the anharmonicity guessed from Poisson's ratio. In our test on 51 measured crystals, with r²SCAN's elastic constants, Slack's was typically off by a factor of 2.6, either way. The ground state's own program gives the stresses. Our own scripts fit the elastic constants to them, and apply the published formulas."}, "values": {"longitudinal_sound_speed_of_a_polycrystal_in_km/s": 3.31, "shear_sound_speed_of_a_polycrystal_in_km/s": 1.63, "Debye_mean_of_the_sound_speeds_in_km/s": 1.81, "highest_sound_speed_in_any_direction_in_km/s": 3.51, "lowest_sound_speed_in_any_direction_in_km/s": 1.25, "acoustic_impedance_of_a_polycrystal_in_MRayl": 18.5, "Debye_temperature_from_the_elastic_constants_in_K": 170, "least_lattice_thermal_conductivity_at_300_K_by_Cahill's_model_in_W/(m_K)": 0.35, "lattice_thermal_conductivity_at_300_K_by_Slack's_formula_in_W/(m_K)": null}, "structure": {"cell": {"a": 6.446, "c": 12.359}, "sites": [["Ag", "4a", 0, 0, 0], ["Ga", "4b", 0, 0, 0.5], ["Te", "8d", 0.2653, 0.25, 0.125]], "relaxed_in": "rVV10", "starting_structure": "a measured one from the Crystallography Open Database"}, "notes_on_the_results": {"notes": ["Sound, from the elastic constants by VASP's rVV10: in a polycrystal 3.31 km/s lengthwise and 1.63 in shear, from a bulk modulus of 41.5 GPa, a shear modulus of 14.8 GPa and a density of 5.60 g/cm³. Its acoustic impedance is 18.5 MRayl.", "The three waves' speeds in km/s are 3.14, 1.93 and 1.91 along a; 3.02, 1.91 and 1.91 along c. Over all directions they range from 1.25 to 3.51.", "Debye temperature: 170 K, from a mean speed of 1.81 km/s, which is over the single crystal's directions and weights the slowest waves most.", "Cahill's model gives 0.35 W/(m K) at 300 K for the conductivity that its lattice would have as a glass, which is roughly the least that it could have.", "In rVV10 it is a metal, whose electrons carry and scatter heat, so Slack's estimate is left out."]}, "run_times": {"this_calculation": ["The learned potential PET-OMat, finite-difference Hessian to precondition DFT's relaxation, 4 runs (8 atoms): 9 to 12 s each on 4 vCPUs (Intel Xeon), summing to 42 s.", "VASP, rVV10 relaxation in a fixed cell for the elastic constants, 4 runs (8 atoms, 11×11×11 k-mesh, 3 steps): 14 to 44 min each on 16 vCPUs, summing to 2.0 h.", "Together these used 32 vCPU-hours."]}}